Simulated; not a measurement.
{"formula": "C16H16N2O", "space_group": "P2_1", "property": "relaxed structure and formation energy", "method": {"name": "r²SCAN+rVV10", "program": "dft", "known_error": "On molecular and organic crystals with hydrogen in our tests, none with a Hubbard U, it put 14 formation energies 0.1 eV per atom below their measured enthalpies, and made volumes 5% too small, on average. Its competing phases and elements may have used any of our builds. Put on one zero, their energies agreed within 0.13 meV per atom in nine of ten, but about one magnetic run in fifty ended in another state."}, "notes": ["The hull is built from a list of measured and predicted phases of these elements, in the same method. Most of those were relaxed by a learned potential and then loosely by DFT, which in a few left the potential's cell as it was.", "The formation energy leaves out zero-point energy, which matters with so much hydrogen, and in our tests those of compounds rich in N–H bonds lay 0.06 to 0.19 eV per atom below their measured enthalpies.", "The cohesive energy is relative to free atoms, and not to free molecules.", "An organic compound can lie far above the hull and still keep, since its bonds change only over high barriers.", "The groups are judged by their atoms' distances, and leave out bonds to metals.", "A label such as C1 counts that element's sites, in the structure's order.", "The formation energy is relative to graphite, H₂ molecules, O₂ molecules and N₂ molecules.", "Our list of phases has no other structure of this formula, so none was compared.", "In a crystal of molecules, the gap in r²SCAN+rVV10 was typically 35 to 45% narrower than by G₀W₀ in our tests."], "structure": {"cell": {"a": 7.998, "b": 5.599, "c": 14.405, "beta": 92.08}, "sites": [["C", "2a", 0.0105, 0, 0.1033], ["C", "2a", 0.0402, 0.6214, 0.1817], ["C", "2a", 0.1071, 0.8412, 0.1572], ["C", "2a", 0.1236, 0.0638, 0.8453], ["C", "2a", 0.1531, 0.4422, 0.9238], ["C", "2a", 0.1709, 0.5193, 0.5044], ["C", "2a", 0.1938, 0.3845, 0.4253], ["C", "2a", 0.2206, 0.2244, 0.8972], ["C", "2a", 0.2071, 0.5882, 0.6767], ["C", "2a", 0.2318, 0.4415, 0.5916], ["C", "2a", 0.2811, 0.9124, 0.1925], ["C", "2a", 0.2782, 0.1658, 0.4308], ["C", "2a", 0.2995, 0.0163, 0.3492], ["C", "2a", 0.3147, 0.2218, 0.5969], ["C", "2a", 0.338, 0.0856, 0.518], ["C", "2a", 0.379, 1.0066, 0.111], ["H", "2a", 0.0628, 0.1697, 0.0826], ["H", "2a", 0.1166, 0.4921, 0.2201], ["H", "2a", 0.1151, 0.5057, 0.7211], ["H", "2a", 0.1036, 0.6873, 0.4992], ["H", "2a", 0.1435, 0.4452, 0.3587], ["H", "2a", 0.1745, 0.8914, 0.8272], ["H", "2a", 0.1631, 0.7672, 0.6588], ["H", "2a", 0.2273, 0.5668, 0.9658], ["H", "2a", 0.3233, 0.6033, 0.7188], ["H", "2a", 0.3476, 0.1789, 0.9183], ["H", "2a", 0.3476, 0.7505, 0.2171], ["H", "2a", 0.3434, 0.8334, 0.3636], ["H", "2a", 0.3607, 0.1572, 0.6642], ["H", "2a", 0.3811, 0.3365, 0.166], ["H", "2a", 0.4033, 0.9159, 0.5232], ["H", "2a", 0.4799, 0.3127, 0.0586], ["O", "2a", 0.4104, 0.867, 0.0478], ["N", "2a", 0.2671, 0.0872, 0.2663], ["N", "2a", 0.4229, 0.2361, 0.1136]], "relaxed_in": "r²SCAN+rVV10", "before_relaxation": {"source": "a measured one from the Crystallography Open Database", "space_group": "P2_1", "cell": {"a": 8.222, "b": 5.793, "c": 14.569, "beta": 90.38}, "sites": [["C", "2a", 0.0147, 0, 0.1066], ["C", "2a", 0.0391, 0.6373, 0.1826], ["C", "2a", 0.1067, 0.8483, 0.1594], ["C", "2a", 0.118, 0.0814, 0.8447], ["C", "2a", 0.1415, 0.4432, 0.9208], ["C", "2a", 0.1744, 0.5118, 0.502], ["C", "2a", 0.1954, 0.3806, 0.4241], ["C", "2a", 0.2082, 0.234, 0.8956], ["C", "2a", 0.2131, 0.5854, 0.6713], ["C", "2a", 0.2348, 0.4391, 0.5865], ["C", "2a", 0.2752, 0.9136, 0.193], ["C", "2a", 0.2766, 0.1703, 0.428], ["C", "2a", 0.2952, 0.0227, 0.3468], ["C", "2a", 0.3147, 0.2293, 0.5902], ["C", "2a", 0.336, 0.0956, 0.5127], ["C", "2a", 0.3766, 0.999, 0.1119], ["H", "2a", 0.0587, 0.1414, 0.0895], ["H", "2a", 0.0997, 0.5321, 0.2169], ["H", "2a", 0.119, 0.5338, 0.7042], ["H", "2a", 0.1189, 0.6514, 0.4979], ["H", "2a", 0.1547, 0.4334, 0.3682], ["H", "2a", 0.1622, 0.9397, 0.8283], ["H", "2a", 0.1988, 0.7439, 0.6537], ["H", "2a", 0.2019, 0.5461, 0.9563], ["H", "2a", 0.3076, 0.5716, 0.7099], ["H", "2a", 0.3139, 0.1968, 0.9132], ["H", "2a", 0.3329, 0.7761, 0.2154], ["H", "2a", 0.3333, 0.873, 0.3553], ["H", "2a", 0.3552, 0.177, 0.6463], ["H", "2a", 0.384, 0.3031, 0.1556], ["H", "2a", 0.3902, 0.955, 0.5171], ["H", "2a", 0.477, 0.2791, 0.0618], ["O", "2a", 0.4112, 0.8615, 0.0516], ["N", "2a", 0.2623, 0.0879, 0.2656], ["N", "2a", 0.4208, 0.2186, 0.1121]]}}, "values": {"formation_energy_eV_per_atom": -0.092, "energy_above_hull_meV_per_atom": 159, "cohesive_energy_eV_per_atom": 5.04, "band_gap_eV": 3.3, "gap_is_direct": false, "least_direct_gap_eV": 3.32, "density_g_per_cm3": 1.3, "volume_Å3_per_atom": 9.21, "magnetic_order": "none", "covalent_groups_of_non_metals_per_formula_unit": {"C16H16N2O": 1}, "dimensions_of_bonding": 0, "is_polar": true, "nearest_neighbours_Å": {"H–N": 1.01, "C–H": 1.08, "C–O": 1.23, "C–N": 1.28, "C–C": 1.38}, "neighbours": {"C1, C2, C4, C5, C6, C7, C8, C14 and C15": "1 H at 1.08 to 1.09 Å and 2 C at 1.38 to 1.40 Å (C–C–C 120 to 121°)", "C3, C10 and C12": "3 C at 1.39 to 1.52 Å", "C9": "3 H at 1.09 Å and 1 C at 1.50 Å", "C11": "1 H at 1.10 Å, 1 N at 1.45 Å and 2 C at 1.52 and 1.53 Å", "C13": "1 H at 1.10 Å, 1 N at 1.28 Å and 1 C at 1.46 Å (N–C–C 123°)", "C16": "1 O at 1.23 Å, 1 N at 1.33 Å (O–C–N 125°) and 1 C at 1.53 Å", "H1, H2, H3, H4, H5, H6, H7, H8, H9, H10, H11, H12, H13 and H15": "1 C at 1.08 to 1.10 Å", "H14": "1 N at 1.01 Å, with 1 N to the side at 2.23 Å (N–H···N 107°)", "H16": "1 N at 1.02 Å, facing 1 O at 1.82 Å (N–H···O 165°)", "O": "1 C at 1.23 Å", "N1": "2 C at 1.28 and 1.45 Å (117° apart)", "N2": "2 H at 1.01 and 1.02 Å (121° apart) and 1 C at 1.33 Å"}, "lowest_mixture_of_other_formulas": [{"formula": "C", "share_of_atoms": 0.4}, {"formula": "CH4", "space_group": "I-43m", "share_of_atoms": 0.286, "formation_energy_eV_per_atom": -0.258, "structure_is_from": "the Materials Project"}, {"formula": "NH3·H2O", "space_group": "Pbca", "share_of_atoms": 0.2, "formation_energy_eV_per_atom": -0.675}, {"formula": "NH3", "space_group": "P2_13", "share_of_atoms": 0.114, "formation_energy_eV_per_atom": -0.365, "structure_is_from": "the Materials Project"}], "energy_above_that_mixture_meV_per_atom": 159}, "measured": ["Measured at an unlisted temperature: a = 8.222 Å, b = 5.793 Å, c = 14.569 Å and β = 90.38° (George et al., Crystal Growth & Design, 2015; COD 4513411). The relaxed volume is 7.1% smaller. In the measured cell, the relaxed fractional coordinates put every atom but H within 0.12 Å of its measured place, and every H within 0.34 Å. A measured place of H is often rough, above all where it was found with X-rays, which hardly see H and put it too near the atom that it is bonded to."], "notes_on_the_results": {"notes": ["DFT reaches this structure both by itself and after a learned potential has taken the relaxation's first steps. No distortion of lower symmetry was looked for, except any that an order of spins or orbitals brings, so the crystal may be unstable against one.", "Its volume ends 7% smaller than in the measured structure from which it began. The calculation leaves out thermal and zero-point expansion.", "The strongest bonds, judged by their lengths, form separate C₁₆H₁₆ON₂ groups, and the shortest contact between those is H–O at 1.82 Å. Between atoms other than H it is O–N at 2.82 Å.", "No moments survive from a start with parallel spins.", "The band gap is indirect, from a point near k = (0.5, 0.33, −0.5) to the zone-boundary point k = (0, 0, 0.5). The least direct gap lies at the zone-boundary point k = (0, 0, 0.5). Here k is in the reciprocal axes of the conventional cell."]}, "run_times": {"relaxation_and_ground_state": ["The learned potential PET-MAD, first guess at the structure, which DFT may not use (70 atoms): 64 s on 4 vCPUs (AMD EPYC).", "r²SCAN+rVV10 single point, 2 runs (70 atoms, spin-polarised): 33 s (12 k-points) and 33 s (18 k-points) on 16 vCPUs (Intel Xeon).", "r²SCAN+rVV10 relaxation, 4 runs (70 atoms): from 34 s (12 k-points, 12 steps) to 41 s (60 k-points, 2 steps) on 16 vCPUs (Intel Xeon), summing to 2.5 min.", "r²SCAN+rVV10 single point with band energies, 2 runs (70 atoms, 18 k-points): 30 s (bands at 33 k-points) and 31 s (bands at 45 k-points) on 16 vCPUs (Intel Xeon).", "Together these used 78 vCPU-minutes."]}}